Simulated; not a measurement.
{"formula": "ZnPtTeO6", "space_group": "P-31c", "property": "Seebeck coefficient against doping and temperature", "of": {"carriers": "electrons"}, "method": {"name": "Boltzmann equation at a constant relaxation time, on r²SCAN's bands with spin–orbit coupling", "program": "The DFT code and BoltzTraP2 26.3.1", "known_error": "In our only tests with gaps over 1 eV in r²SCAN, on three oxides and TiCoSb, whose gaps reach 2.2 eV, it fell short of all 14 measured coefficients, typically by a third. Our checks add no k-points between the lines that a note describes, so a value can occasionally be off by several times what they show, above all where many bands cross near an edge, as in a supercell."}, "notes": ["Each mass is that of one parabolic band with as many electrons and the same conductivity or Seebeck coefficient.", "The values without an axis are for grains of all orientations side by side.", "While one sign of carrier conducts, the coefficient depends on how the relaxation time changes with energy, and not on its length. The second set of values has scattering in proportion to the density of states, which in doped crystals missed measurements by more, nearly always falling short, and sometimes had the wrong sign.", "Doping only moves the Fermi level in the static crystal's bands, which is crude at 10²¹ per cm³. Phonon drag and polarons are left out, and whether the crystal can be so doped or so heated isn't calculated.", "The remaining notes are on the crystal's structure and ground state.", "The gap of an oxide of Zn, Cd, In or tetravalent Sn in r²SCAN is often half the real one."], "structure": {"cell": {"a": 5.136, "c": 8.893}, "sites": [["Zn", "2b", 0, 0, 0], ["Pt", "2c", "1/3", "2/3", 0.25], ["Te", "2d", "2/3", "1/3", 0.25], ["O", "12i", 0.0091, 0.3541, 0.6317]], "relaxed_in": "r²SCAN", "starting_structure": "a calculated one from the Alexandria database"}, "values": {"net_doping_per_cm3": [1e+18, 1e+19, 1e+20, 1e+21], "seebeck_coefficient_microvolt_per_K": {"300 K": [-375, -187, -57, -59], "600 K": [-473, -279, -127, -91], "900 K": [-561, -366, -202, -114]}, "seebeck_coefficient_with_scattering_by_density_of_states_microvolt_per_K": {"300 K": [-327, -144, -27, 21], "600 K": [-413, -220, -56, 54], "900 K": [-472, -276, -97, 37]}, "seebeck_coefficient_by_axis_microvolt_per_K": {"a": {"300 K": [-374, -187, -56, -60], "600 K": [-473, -280, -129, -93], "900 K": [-563, -369, -205, -116]}, "c": {"300 K": [-375, -187, -57, -55], "600 K": [-472, -278, -123, -88], "900 K": [-556, -362, -195, -111]}}, "conductivity_over_relaxation_time_1e18_per_ohm_m_s": {"300 K": [0.068, 0.67, 6.0, 37], "600 K": [0.063, 0.62, 5.5, 32], "900 K": [0.052, 0.51, 4.5, 27]}, "conductivity_over_relaxation_time_by_axis_1e18_per_ohm_m_s": {"a": {"300 K": [0.066, 0.66, 5.8, 39], "600 K": [0.061, 0.61, 5.4, 33], "900 K": [0.051, 0.5, 4.4, 27]}, "c": {"300 K": [0.072, 0.71, 6.3, 34], "600 K": [0.067, 0.66, 5.8, 30], "900 K": [0.054, 0.53, 4.7, 26]}}, "fermi_level_above_the_conduction_band_bottom_eV": {"300 K": [-0.05, 0.02, 0.18, 0.43], "600 K": [-0.15, -0.03, 0.15, 0.4], "900 K": [-0.3, -0.11, 0.1, 0.36]}, "conductivity_mass_in_electron_masses": {"300 K": [0.41, 0.42, 0.47, 0.76], "600 K": [0.45, 0.45, 0.51, 0.87], "900 K": [0.54, 0.55, 0.62, 1.1]}, "seebeck_mass_in_electron_masses": {"300 K": [0.4, 0.4, 0.41, 2.0], "600 K": [0.43, 0.43, 0.52, 1.6], "900 K": [0.56, 0.57, 0.7, 1.4]}, "highest_power_factor_over_relaxation_time_1e10_W_per_m_K2_s": {"300 K": 13, "600 K": 27, "900 K": 35}, "doping_at_that_power_factor_per_cm3": {"300 K": 9e+20, "600 K": 9e+20, "900 K": 9e+20}, "seebeck_coefficient_at_that_power_factor_microvolt_per_K": {"300 K": -62, "600 K": -94, "900 K": -119}, "with_a_coefficient_of_at_least_100_microvolt_per_K": {"highest_power_factor_over_relaxation_time_1e10_W_per_m_K2_s": {"300 K": 2.5, "600 K": 26}, "doping_at_that_power_factor_per_cm3": {"300 K": 2e+19, "600 K": 7e+20}, "seebeck_coefficient_at_that_power_factor_microvolt_per_K": {"300 K": -133, "600 K": -101}}, "gap_of_these_bands_eV": 2.05}, "ground_state": {"method": "r²SCAN", "program": "dft", "energy_above_hull_meV_per_atom": 9, "magnetic_order": "none"}, "notes_on_the_results": {"notes": ["The bands have a gap of 2.05 eV, against a gap of 2.08 eV without spin–orbit coupling.", "Within 0.3 eV of their bottom, the conduction bands have minima at Γ (one valley).", "The sums count the calculated bands' states within 1.2 eV of the band edges, with BoltzTraP2's limit on the Fermi function's argument (fd._FD_XMAX) set to 60. For the second set, our script finds the mean squared velocity at each energy in bins of 0.005 meV, on up to eight randomly shifted k-meshes.", "BoltzTraP2 interpolated the bands from 228 k-points that symmetry leaves distinct, and misses further points near the edges by about 2 meV. The crystal's lattice planes lie up to 8.9 Å apart, so each k-point near a band edge was put on a line of 20 across the zone, at right angles to those planes. As a check, the sums were repeated with lines of half as many, and with a Fourier series that is smoother from one line to the next, each time with other random shifts. That changes the given tables of Seebeck coefficients and conductivities by 2% or less, with a coefficient's size taken as at least 86 μV/K and at most 500.", "The highest power factor is sought among the dopings of 10¹⁷ to 10²¹ per cm³ that give the coefficient the carriers' own sign, and leave the Fermi level within 0.5 eV of the gap. At 300 and 600 K its coefficient is under 100 μV/K in size, so the carriers' own conduction of heat would leave a poor thermoelectric.", "The remaining notes are on the crystal's structure and ground state.", "The crystal lies 9 meV per atom above another structure of this formula, one built by analogy with a form of NiPtTeO₆, in space group P4_2nm."]}, "run_times": {"this_property": ["r²SCAN+SOC single point with band energies, 3 runs (18 atoms, 48 k-points): from 7 s (bands at 3 k-points) to 25 s (bands at 55 k-points) on 16 vCPUs (AMD EPYC), summing to 48 s.", "r²SCAN+SOC single point with band energies (18 atoms, 48 k-points, bands at 176 k-points): 2.0 min on 16 vCPUs (Intel Xeon).", "BoltzTraP2, band interpolation and Boltzmann transport, 3 runs (18 atoms, 10 bands): from 22 s (228 irreducible k-points) to 23 s (128 irreducible k-points) on 4 vCPUs (AMD EPYC), summing to 68 s.", "BoltzTraP2, band interpolation and search for valleys (18 atoms, 10 bands, 58 irreducible k-points): 2 s on 4 vCPUs (Intel Xeon).", "Together these used 49 vCPU-minutes."]}}